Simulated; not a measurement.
{"formula": "Ti3MnPd4", "space_group": "P4/mmm", "property": "magnetic ground state among collinear orders", "method": {"name": "r²SCAN", "program": "dft", "known_error": "On metals of V to Ni other than oxides and halides in our tests, it told rightly whether a magnet has a net moment or is an antiferromagnet in 82 of 96, made strong magnets' net moments 14% too large on average, and gave moments to 13 of 22 that have no magnetic order. Its competing phases and elements may have used any of our builds. Put on one zero, their energies agreed within 0.13 meV per atom in nine of ten, but about one magnetic run in fifty ended in another state."}, "notes": ["The moments are spins alone, and a site's is that within a sphere whose radius is about 0.4 of its atom's shortest bond.", "A label such as Ti2 counts that element's sites, in the structure's order.", "Moments that are too large can reverse the polarisation's sign, as they do in iron.", "In our tests r²SCAN made most magnetic metals' net moments too large, a few by over half. A weak moment can be several times too large, and even a large one may not be real."], "caution": "Some of these results are doubtful; see the notes after them.", "structure": {"cell": {"a": 3.233, "c": 11.695}, "sites": [["Ti", "1a", 0, 0, 0], ["Ti", "2h", 0.5, 0.5, 0.3676], ["Mn", "1b", 0, 0, 0.5], ["Pd", "2g", 0, 0, 0.2596], ["Pd", "2h", 0.5, 0.5, 0.1175]], "relaxed_in": "r²SCAN", "starting_structure": "a calculated one, made by putting other elements into a structure from the Materials Project or the Crystallography Open Database and relaxing it with the learned potential PET-OMat"}, "values": {"magnetic_order": "ferrimagnetic", "kind_of_order_is_decided_in_this_method": false, "net_moment_μB_per_formula_unit": 2.09, "magnetisation_T": 0.2, "site_moments_μB": {"Ti2": -0.52, "Mn": 3.33, "Pd1": 0.05}, "spin_polarisation_at_fermi_level_percent": -24, "list_of_orders": [{"order": "parallel spins on Mn with Ti2 opposed", "energy_meV_per_magnetic_atom": 0}, {"order": "spins opposed in none of the Mn–Mn pairs at 3.23 Å, none at 4.57 Å and all at 11.70 Å", "energy_meV_per_magnetic_atom": 5.4}, {"order": "spins opposed in 1/4 of the Mn–Mn pairs at 3.23 Å, half at 4.57 Å and none at 11.70 Å", "energy_meV_per_magnetic_atom": 112}, {"order": "spins opposed in half of the Mn–Mn pairs at 3.23 Å, all at 4.57 Å and all at 11.70 Å", "energy_meV_per_magnetic_atom": 190}, {"order": "spins opposed in all of the Mn–Mn pairs at 3.23 Å, none at 4.57 Å and none at 11.70 Å", "energy_meV_per_magnetic_atom": 361}]}, "ground_state": {"method": "r²SCAN", "program": "dft", "energy_above_hull_meV_per_atom": 38}, "notes_on_the_results": {"notes": ["By their coarse meshes of k-points, the list's energies can be several meV off.", "The polarisation is averaged over about 0.1 eV, and is negative since it favours the minority spin.", "In a separate calculation of its elastic constants at 0 K, a strain lowered the structure's energy, so it came out mechanically unstable. These values are for it undistorted.", "The magnetic order is undecided, since the lowest states are too close to rank with confidence. One of them has opposed spins and no net moment, and the values are for another.", "This is the lowest state found from nine collinear starts. The list's distances and energies, per Mn, are from rougher runs with fewer k-points, on the structure relaxed from parallel spins. With the full k-points, and relaxed only where that promised a gain, the best other state whose large spins aren't parallel lies 1.3 meV per Mn higher. The list leaves out further states, from +191 up."]}}